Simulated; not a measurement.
{"material": "amorphous SiO₂/largely crystalline HfO₂ with an oxide layer of 50% Tl and 50% Y", "family": "dipole layers between amorphous silica and largely crystalline hafnia", "design": {"dopant": "Y", "codopant": "Tl", "share": 50}, "added_cations_1e14_per_cm2": {"Tl": 3.63, "Y": 3.63}, "method": "Learned potentials made this structure. NEP89 quenched the two films, and PET-MAD relaxed them, and then, with every mass set to 25 u, melted the middle of the stack at 5000 K, held it at 3200 K for 4.5 ps, cooled it to 1400 K in 9 ps and then to 100 K, and relaxed it. r²SCAN at 500 eV (PAW, Γ point, dipole correction) then relaxed it for up to 12 steps, towards 0.12 eV/Å. Atoms tagged 0 stayed where the potentials put them, and those tagged 2 moved as one body. The undoped stacks' and crystalline oxides' values were calculated beforehand in the DFT code, with the same PAW files. A threshold shift is the vacuum step of a blank, which is the same stack with a layer of HfO₂, less this stack's.", "check_against_measurements": "This method missed its check: for six elements, differences between mean shifts were 0.32 V off, where 0.25 was allowed and predicting no change gives 0.44. That supports a large change's direction, and not its size. The other quantities are unchecked. No measured shift was compared for Tl. Measured with Y alone, in other stacks: −0.14 V for 0.1 nm of its oxide, and −0.22 V for 0.7 nm (Zheng et al., IEEE Transactions on Electron Devices, 2022).", "limits": "There is no silicon channel, gate metal or fixed charge, and the layer was put at the interface by hand. The potentials have no explicit long-range electrostatics. PET-MAD's energies favour large dipoles more than r²SCAN's do, so it probably exaggerates differences between layers. The slab's free faces can set its gap. The melt's height is fixed by an assumed volume for each oxide, which the added thickness mostly repeats.", "note": "This is one small glass. Its step scatters from glass to glass by 0.6 to 1.2 V, depending on the layer, so only the mean of many is a prediction. A state's shares are as the DFT code divides it among the atoms, and another division would give other shares.", "zero_of_the_shifts": "The blank only adds HfO₂ to HfO₂, which should shift nothing, yet its vacuum step lies 0.26 ± 0.05 V from that of the stack with no layer, for an unknown cause. So the zero of these shifts is unsure by about that much, and those from the blank were mostly more negative than the measured ones.", "threshold_shift_of_all_cells_V": {"mean": -0.823, "standard_error": 0.08, "cells": 124, "mean_from_the_stack_with_no_layer": -0.56}, "r2SCAN": {"vacuum_step_hafnia_less_silica_eV": -0.413, "slab_gap_eV": 3.591, "highest_filled_state_shares": {"O": 0.69, "Si": 0.0, "Hf": 0.02, "Y": 0.03, "Tl": 0.25}, "lowest_empty_state_shares": {"O": 0.51, "Si": 0.3, "Hf": 0.0, "Y": 0.01, "Tl": 0.18}, "threshold_shift_V": -0.757, "largest_force_left_eV_per_angstrom": 0.112, "dopants": {"Tl": {"effective_coordination_number": 4.24, "oxygen_bond_angstrom": 2.693, "share_of_its_oxygens_on_Si": 0.6, "share_of_its_oxygens_on_Hf": 0.3}, "Y": {"effective_coordination_number": 4.42, "oxygen_bond_angstrom": 2.193, "share_of_its_oxygens_on_Si": 0.2, "share_of_its_oxygens_on_Hf": 0.67}}, "Si_O_Si_bridges": 44, "oxygens_on_one_Si": 7, "O_O_bonds": 0}, "structure_from_the_learned_potentials": {"cell_angstrom": [10.5, 10.5, 29.0], "elements": "O O O O O Si Si O O O O O O O Si O O Si O O O Si Si Si Si O O Si O O O Si O Si O O O O O O O Si O O O Si O Si O O Si Si O O Si O Si O O Si Si O O O Si O Si O O Si O Si Hf Hf Hf Hf Hf O O O O Hf O O Hf O Hf Hf Hf O O O O Hf O Hf O O O O O O O O O O O O O O O Hf Hf O Hf O Hf O O O Hf O Hf O O O O Hf O Hf O Hf Hf Hf O O O O O O O O O Hf Y Tl Y O Y O O O O Tl Tl O Tl O O Y", "tags": "1110111100111110000111101000101100000110110110000100000100101100011000012121212121222121221112221112222122112112122122121111221111112122122122111111111111111111", "positions_angstrom": [[3.973, 8.902, 12.981], [2.722, 9.29, 10.654], [2.084, 4.709, 10.053], [6.349, 4.383, 5.714], [7.15, 8.948, 9.278], [4.105, 8.817, 11.344], [1.818, 4.603, 11.674], [4.396, 7.273, 10.948], [3.03, 7.819, 6.066], [0.044, 4.913, 8.444], [2.387, 0.711, 8.807], [9.328, 1.746, 12.164], [7.846, 10.056, 11.877], [5.825, 5.161, 11.414], [3.74, 10.394, 13.753], [4.617, 9.996, 6.235], [5.6, 1.878, 5.72], [1.66, 4.864, 8.501], [2.139, 3.711, 7.468], [1.939, 5.938, 12.534], [6.905, 7.642, 11.498], [6.531, 3.711, 11.352], [2.539, 9.679, 9.028], [7.954, 4.515, 5.978], [5.86, 6.606, 10.768], [3.749, 8.804, 8.415], [10.024, 2.492, 7.4], [2.183, 3.877, 5.847], [6.55, 3.014, 9.876], [4.959, 3.397, 7.793], [3.686, 1.012, 12.552], [9.412, 3.186, 11.441], [3.728, 3.622, 5.418], [8.817, 10.15, 6.114], [9.662, 0.844, 5.383], [1.021, 2.878, 5.252], [1.15, 9.013, 8.413], [5.551, 2.845, 12.317], [6.315, 6.464, 9.222], [2.187, 6.271, 7.905], [0.263, 3.99, 11.863], [4.078, 2.389, 11.795], [5.723, 0.973, 8.193], [9.886, 9.612, 10.383], [5.387, 9.745, 10.975], [6.803, 7.678, 8.265], [1.872, 5.429, 5.439], [10.202, 9.527, 8.897], [5.679, 7.827, 7.096], [4.792, 0.311, 14.872], [5.149, 3.364, 6.166], [10.038, 2.383, 5.772], [9.385, 9.998, 7.616], [8.171, 4.303, 7.594], [5.798, 0.552, 6.611], [4.19, 2.205, 10.173], [9.48, 3.697, 8.342], [8.848, 3.365, 5.232], [9.348, 3.05, 9.82], [4.233, 8.568, 6.901], [6.923, 9.188, 10.902], [8.043, 3.962, 11.878], [7.244, 10.468, 6.231], [8.555, 5.945, 5.462], [9.135, 7.288, 6.181], [2.901, 3.454, 12.148], [5.32, 2.355, 8.995], [8.223, 7.359, 7.54], [0.26, 7.228, 6.359], [1.817, 6.752, 6.394], [8.934, 8.699, 5.379], [8.538, 0.557, 13.008], [0.816, 1.266, 23.332], [5.09, 4.784, 19.602], [3.41, 3.016, 22.247], [7.74, 6.527, 18.263], [8.658, 6.516, 22.224], [8.809, 1.305, 18.111], [2.294, 4.764, 21.951], [0.973, 9.874, 16.842], [7.539, 4.766, 21.939], [2.379, 9.783, 18.329], [4.781, 3.02, 23.72], [7.223, 10.01, 23.757], [6.075, 1.264, 23.343], [7.66, 10.029, 16.237], [3.411, 6.517, 22.244], [6.512, 1.028, 15.644], [8.656, 10.015, 22.223], [1.967, 3.013, 23.768], [0.814, 2.809, 19.445], [1.4, 7.863, 18.823], [1.332, 2.632, 16.186], [6.076, 4.765, 23.34], [10.025, 3.015, 23.699], [0.82, 4.763, 23.334], [0.854, 10.25, 19.62], [3.366, 1.075, 18.099], [8.843, 3.028, 20.125], [4.82, 1.272, 21.762], [4.821, 8.266, 21.76], [7.224, 6.516, 23.755], [1.966, 6.516, 23.76], [3.601, 9.956, 20.124], [7.54, 8.265, 21.936], [10.068, 1.269, 21.742], [3.678, 3.017, 20.082], [2.481, 6.655, 16.034], [10.068, 8.27, 21.744], [6.132, 2.937, 19.597], [8.081, 6.716, 16.293], [6.077, 8.263, 23.339], [7.524, 3.032, 18.13], [7.224, 3.017, 23.757], [0.819, 8.267, 23.331], [1.228, 5.159, 18.4], [3.409, 10.019, 22.243], [4.78, 10.019, 23.715], [6.108, 10.07, 19.855], [1.965, 10.016, 23.764], [10.24, 8.441, 19.658], [9.095, 8.469, 18.044], [4.845, 1.235, 19.561], [6.51, 4.9, 17.997], [10.026, 6.517, 23.698], [4.78, 6.517, 23.72], [8.825, 10.021, 20.102], [5.103, 8.216, 19.65], [3.703, 6.502, 20.028], [2.715, 6.508, 17.979], [3.886, 4.816, 17.956], [10.229, 4.588, 19.589], [8.657, 3.016, 22.224], [10.052, 1.305, 19.674], [2.292, 1.268, 21.949], [10.068, 4.764, 21.746], [7.1, 2.882, 16.166], [2.295, 8.269, 21.95], [4.818, 4.77, 21.761], [8.994, 4.567, 18.044], [10.024, 10.021, 23.697], [7.539, 1.265, 21.945], [6.277, 6.482, 19.91], [7.517, 10.028, 18.365], [2.122, 7.521, 14.167], [6.125, 5.215, 15.455], [2.425, 3.13, 18.02], [9.226, 6.525, 19.926], [9.254, 8.49, 15.798], [7.347, 1.192, 13.857], [9.607, 10.399, 14.033], [0.056, 7.642, 14.299], [6.169, 1.074, 17.812], [1.281, 1.162, 10.897], [9.873, 7.197, 12.013], [6.557, 8.227, 18.17], [10.447, 4.7, 15.718], [3.818, 8.334, 18.02], [2.284, 10.056, 14.322], [0.794, 0.78, 15.314]]}, "structure_after_r2SCAN": {"cell_angstrom": [10.5, 10.5, 29.0], "elements": "O O O O O Si Si O O O O O O O Si O O Si O O O Si Si Si Si O O Si O O O Si O Si O O O O O O O Si O O O Si O Si O O Si Si O O Si O Si O O Si Si O O O Si O Si O O Si O Si Hf Hf Hf Hf Hf O O O O Hf O O Hf O Hf Hf Hf O O O O Hf O Hf O O O O O O O O O O O O O O O Hf Hf O Hf O Hf O O O Hf O Hf O O O O Hf O Hf O Hf Hf Hf O O O O O O O O O Hf Y Tl Y O Y O O O O Tl Tl O Tl O O Y", "tags": "1110111100111110000111101000101100000110110110000100000100101100011000012121212121222121221112221112222122112112122122121111221111112122122122111111111111111111", "positions_angstrom": [[3.835, 8.882, 12.94], [2.589, 9.173, 10.638], [2.071, 4.671, 10.036], [6.349, 4.383, 5.714], [7.072, 8.986, 9.199], [3.978, 8.728, 11.321], [1.741, 4.594, 11.642], [4.318, 7.198, 10.925], [3.03, 7.819, 6.066], [0.044, 4.913, 8.444], [2.368, 0.698, 8.887], [9.207, 1.754, 12.214], [7.688, 10.224, 11.559], [5.824, 5.174, 11.405], [3.399, 10.384, 13.553], [4.617, 9.996, 6.235], [5.6, 1.878, 5.72], [1.66, 4.864, 8.501], [2.139, 3.711, 7.468], [1.779, 5.98, 12.412], [6.8, 7.718, 11.467], [6.48, 3.706, 11.348], [2.524, 9.657, 9.046], [7.954, 4.515, 5.978], [5.811, 6.61, 10.756], [3.749, 8.804, 8.415], [10.024, 2.492, 7.4], [2.183, 3.877, 5.847], [6.533, 2.992, 9.882], [4.959, 3.397, 7.793], [3.578, 0.99, 12.358], [9.343, 3.166, 11.433], [3.728, 3.622, 5.418], [8.817, 10.15, 6.114], [9.662, 0.844, 5.383], [1.021, 2.878, 5.252], [1.15, 9.013, 8.413], [5.449, 2.872, 12.28], [6.317, 6.471, 9.224], [2.187, 6.271, 7.905], [0.216, 3.927, 11.836], [3.993, 2.419, 11.726], [5.723, 0.973, 8.193], [9.872, 9.565, 10.382], [5.198, 9.696, 10.861], [6.803, 7.678, 8.265], [1.872, 5.429, 5.439], [10.202, 9.527, 8.897], [5.679, 7.827, 7.096], [4.256, 0.345, 14.802], [5.149, 3.364, 6.166], [10.038, 2.383, 5.772], [9.385, 9.998, 7.616], [8.171, 4.303, 7.594], [5.798, 0.552, 6.611], [4.134, 2.275, 10.11], [9.48, 3.697, 8.342], [8.848, 3.365, 5.232], [9.302, 3.039, 9.81], [4.233, 8.568, 6.901], [6.748, 9.228, 10.782], [7.991, 3.96, 11.875], [7.244, 10.468, 6.231], [8.555, 5.945, 5.462], [9.135, 7.288, 6.181], [2.838, 3.478, 12.148], [5.307, 2.357, 8.988], [8.223, 7.359, 7.54], [0.26, 7.228, 6.359], [1.817, 6.752, 6.394], [8.934, 8.699, 5.379], [8.241, 0.557, 12.854], [0.191, 1.069, 22.972], [4.499, 4.599, 19.26], [2.786, 2.82, 21.887], [7.168, 6.336, 17.91], [8.034, 6.319, 21.864], [8.251, 1.114, 17.741], [1.67, 4.568, 21.592], [0.56, 9.548, 16.351], [6.914, 4.57, 21.579], [1.833, 9.571, 17.97], [4.157, 2.824, 23.361], [6.599, 9.814, 23.397], [5.451, 1.068, 22.983], [7.122, 9.829, 15.907], [2.787, 6.321, 21.884], [6.08, 0.919, 15.387], [8.032, 9.819, 21.863], [1.343, 2.817, 23.408], [0.201, 2.629, 19.101], [0.843, 7.685, 18.535], [0.74, 2.487, 15.909], [5.451, 4.569, 22.981], [9.401, 2.819, 23.339], [0.196, 4.567, 22.974], [0.234, 10.082, 19.144], [2.784, 0.88, 17.751], [8.219, 2.841, 19.753], [4.196, 1.076, 21.402], [4.196, 8.07, 21.4], [6.6, 6.319, 23.395], [1.342, 6.32, 23.401], [2.996, 9.75, 19.764], [6.916, 8.069, 21.576], [9.443, 1.073, 21.382], [3.068, 2.822, 19.726], [1.808, 6.468, 15.753], [9.444, 8.073, 21.384], [5.524, 2.757, 19.275], [7.554, 6.54, 15.949], [5.453, 8.067, 22.979], [6.964, 2.871, 17.851], [6.599, 2.82, 23.397], [0.195, 8.07, 22.972], [0.641, 4.98, 18.094], [2.784, 9.822, 21.884], [4.155, 9.822, 23.356], [5.508, 9.882, 19.493], [1.341, 9.82, 23.405], [9.659, 8.259, 19.31], [8.548, 8.304, 17.684], [4.253, 1.054, 19.21], [5.931, 4.714, 17.665], [9.402, 6.32, 23.338], [4.155, 6.321, 23.36], [8.226, 9.832, 19.748], [4.521, 8.025, 19.3], [3.105, 6.311, 19.682], [2.123, 6.309, 17.682], [3.305, 4.633, 17.611], [9.634, 4.403, 19.248], [8.033, 2.82, 21.864], [9.455, 1.122, 19.32], [1.668, 1.072, 21.589], [9.444, 4.568, 21.386], [6.653, 2.761, 15.86], [1.67, 8.073, 21.591], [4.194, 4.574, 21.401], [8.423, 4.399, 17.698], [9.399, 9.825, 23.338], [6.915, 1.069, 21.586], [5.686, 6.3, 19.565], [6.946, 9.828, 18.026], [1.642, 7.549, 14.006], [5.665, 4.998, 15.09], [1.844, 2.953, 17.71], [8.625, 6.348, 19.561], [8.736, 8.326, 15.448], [6.957, 1.109, 13.603], [9.167, 10.237, 13.88], [-0.434, 7.515, 13.91], [5.638, 0.93, 17.488], [1.177, 1.054, 10.987], [9.637, 6.996, 11.66], [5.991, 8.037, 17.823], [9.91, 4.581, 15.38], [3.26, 8.122, 17.658], [1.853, 10.077, 13.833], [0.355, 0.651, 15.012]]}, "run_times": ["melt and quench of 2 cells with the learned potential PET-MAD, 64 runs (160 atoms): 2,143 to 5,660 s each on 4 vCPUs (AMD EPYC, Intel Xeon).", "r²SCAN relaxation, 124 runs (160 atoms): 97 to 1,588 s each on 16 vCPUs (AMD EPYC, Intel Xeon).", "HSE06 single point, 4 runs (160 atoms): 531 to 1,010 s each on 16 vCPUs (AMD EPYC, Intel Xeon)."]}